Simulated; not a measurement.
{"formula": "K2CoI4", "space_group": "P2_1/m", "property": "magnetic ground state among collinear orders", "method": {"name": "r²SCAN+U+rVV10 (U = 2.3 eV on Co)", "program": "dft", "known_error": "On oxides and halides with a U in our tests, it told rightly whether a magnet has a net moment or is an antiferromagnet in 158 of 184, missed measured ordered moments by 0.3 μB on average, and gave an order to 10 of 11 that really have none. Its competing phases and elements may have used any of our builds. Put on one zero, their energies agreed within 0.13 meV per atom in nine of ten, but about one magnetic run in fifty ended in another state."}, "notes": ["The moments are spins alone, and a site's is that within a sphere whose radius is about 0.4 of its atom's shortest bond.", "A label such as I1 counts that element's sites, in the structure's order.", "The values with spin–orbit coupling rest on a further run, with no atom moved and the spins started along c. All the others leave it out.", "In our tests on five chlorides and bromides, the gap in r²SCAN with a U was up to 1.5 eV too narrow.", "With spin–orbit coupling a gap in r²SCAN+U+rVV10 is usually too narrow, so it needn't be nearer the real one than the gap without."], "caution": "Some of these results are doubtful; see the notes after them.", "structure": {"cell": {"a": 7.754, "b": 7.987, "c": 9.463, "beta": 108.01}, "sites": [["K", "2e", 0.2246, 0.25, 0.0544], ["K", "2e", 0.2591, 0.25, 0.5669], ["Co", "2e", 0.7804, 0.25, 0.1994], ["I", "2e", 0.5863, 0.25, 0.3808], ["I", "2e", 0.5963, 0.25, 0.9171], ["I", "4f", -0.0031, 0.0036, 0.7413]], "relaxed_in": "r²SCAN+U+rVV10 (U = 2.3 eV on Co)", "starting_structure": "a calculated one from the Materials Project"}, "values": {"magnetic_order": "antiferromagnetic", "kind_of_order_is_decided_in_this_method": true, "net_moment_μB_per_formula_unit": 0.0, "site_moments_μB": {"Co": [2.58, -2.58], "I1": [0.03, -0.03], "I2": [0.03, -0.03], "I3": [0.04, -0.04]}, "with_spin_orbit": {"sizes_of_spin_moments_μB": {"Co": 2.58}}, "without_it_on_the_same_k_points": {"sizes_of_spin_moments_μB": {"Co": 2.58}}, "list_of_orders": [{"order": "the ground state's order (spins opposed in half of the Co–Co pairs at 6.24 Å, half at 6.92 Å and half at 7.05 Å)", "energy_meV_per_magnetic_atom": -2.2}, {"order": "spins opposed in none of the Co–Co pairs at 6.24 Å, all at 6.92 Å and all at 7.05 Å", "energy_meV_per_magnetic_atom": -1.0}, {"order": "spins opposed in all of the Co–Co pairs at 6.24 Å, all at 6.92 Å and all at 7.05 Å", "energy_meV_per_magnetic_atom": -0.9}, {"order": "spins opposed in none of the Co–Co pairs at 6.24 Å, none at 6.92 Å and all at 7.05 Å", "energy_meV_per_magnetic_atom": -0.8}, {"order": "parallel spins", "energy_meV_per_magnetic_atom": 0}]}, "ground_state": {"method": "r²SCAN+U+rVV10", "program": "dft", "energy_above_hull_meV_per_atom": 0}, "notes_on_the_results": {"notes": ["By their coarse meshes of k-points, the list's energies can be several meV off.", "Spins are opposed in half of the Co–Co pairs at 6.24 Å and in half at 6.92 Å. The spins form alternating (110) layers, 5.4 Å apart. With its spins parallel, the net moment is 3.00 μB per formula unit, which counts the spin outside the spheres too.", "This is the lowest state found from ten collinear starts. The list's distances and energies, per Co, are from rougher runs with fewer k-points, on the structure relaxed from parallel spins. With the full k-points, and relaxed only where that promised a gain, this state lies 2.2 meV per Co below parallel spins. Relaxing this order promised next to no gain, so its structure is the one to which the parallel start relaxed. The list leaves out further states, from −0.7 up.", "The electrons with a U may settle in several states, and this is the lowest that a search found in this cell.", "The ground state's band edges weren't searched for again with spin–orbit coupling, so its gap with that may be too wide."]}}